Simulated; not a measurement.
{"formula": "Ba2In2O5", "space_group": "Ima2", "property": "point defect", "of": {"defect": "interstitial H"}, "method": {"name": "r²SCAN supercell at one k-point, searched from several starting structures in PBEsol, relaxed in VASP, given its energies by single points in our DFT code, corrected for its size, and set against HSE06's band edges", "program": "VASP 6.6.1 for the supercells' structures, with our DFT code for their energies, our DFT code for the band edges and the permittivity, and pydefect 0.10.1 for the correction", "known_error": "Hydrogen's levels were 0.07 eV from measured ones on average in eight semiconductors; formation energies were 0.5 eV off for Schottky and Frenkel pairs, nearly all in halides, and a like calculation of neutral oxygen vacancies was 0.8 eV off. All those tests but the oxygen vacancies' had VASP's energies for the supercells, and not our DFT code's. The cells weren't relaxed again in our DFT code, which would usually change the energies only slightly."}, "notes": ["Charges from +1 to −1 were calculated, in a supercell of 90 atoms whose images lie 12.6 Å apart. There, at one mean-value k-point, away from Γ, VASP relaxed eleven defect structures with PBEsol, and then, with r²SCAN, the best at each charge that the defect held. A relaxation stops, often at its first step in the second functional, once it is predicted to gain under 4 meV more in the first or 8 meV in the second, and that gain is counted. One that runs out of steps may have up to 50 meV left. The size correction (after Kumagai and Oba) uses a static permittivity of 13.0 to 16.7 by axis.", "Only its likeliest places were calculated, so a lower one may have been missed. Only the nearest neighbours are listed, so longer bonds may be left out.", "The remaining notes are on the crystal's structure and ground state.", "The gap of an oxide of Zn, Cd, In or tetravalent Sn in r²SCAN is often half the real one."], "caution": "The crystal's structure or ground state is in some doubt; see the notes after the results.", "values": {"host_band_gap_eV": 2.19, "stable_charges": [1, -1], "transition_levels": [{"charges": "+1/-1", "above_valence_band_eV": 2.04, "below_conduction_band_eV": 0.15}], "formation_energy_with_fermi_level_at_valence_band_top_eV": {"+1": -1.01, "-1": 3.07}, "formation_energy_with_fermi_level_in_mid_gap_eV": 0.08, "growth_for_these_energies": {"favours_the_defect": "most", "chemical_potentials_from_elements_at_0_K_eV": {"H": -0.71}, "in_equilibrium_with": ["H₂ gas at 1000 K and 1 bar"]}}, "structure": {"cell": {"a": 16.709, "b": 6.135, "c": 5.983}, "sites": [["Ba", "8c", 0.1089, 0.0153, 0], ["In", "4a", 0, 0, 0.4952], ["In", "4b", 0.25, 0.5633, 0.0263], ["O", "4b", 0.25, 0.6332, 0.3687], ["O", "8c", 0.0081, 0.7459, 0.2488], ["O", "8c", 0.1371, 0.0537, 0.4742]], "relaxed_in": "r²SCAN", "starting_structure": "a calculated one from the Materials Project"}, "ground_state": {"method": "r²SCAN", "program": "our DFT code", "energy_above_hull_meV_per_atom": 1, "magnetic_order": "none"}, "notes_on_the_results": {"notes": ["Aligned by the mean electrostatic potential, HSE06's valence-band top lies 0.57 eV below r²SCAN's, and its conduction-band bottom 0.23 eV above r²SCAN's, whose gap is 1.38 eV with the supercell's settings. Unless it is said below, a deep level stays put while those edges move, so its depth changes by that edge's shift.", "The formation energies and levels are from single points in our DFT code with r²SCAN, at the same k-point, on the structures that VASP relaxed: the perfect cell's and the defect's at charges of +1, 0 and −1. The elements' energies are our DFT code's too, as the chemical potentials are. The structures, the spins and the orbitals that decide which states count are VASP's. So are r²SCAN's own gap and band edges above.", "The level (+1/−1) takes more than one electron at once (negative U), and there the charge 0 lies 0.13 eV higher by a hydrogen-like estimate.", "At a charge of +1, it has 1 O at 0.97 Å. At a charge of −1, it has 2 In at 2.01 to 2.43 Å and 2 Ba at 2.92 Å.", "H₂ is taken as no richer than at 1000 K and 1 bar, and all else is at 0 K. Steam and hydrogen's other gaseous compounds are counted only as solids at 0 K, so in a crystal that hydrogen reduces easily the true formation energy is higher. With the Fermi level less than 1.01 eV above the valence-band top its energy is below zero, so it would form until it had pushed the Fermi level back.", "The remaining notes are on the crystal's structure and ground state.", "Learned potentials relaxed some other structures of this formula and put them higher, and DFT didn't calculate them, so one may still be lower."]}, "run_times": {"this_property": ["Our DFT code, r²SCAN single point, 5 runs: from 19 s (18 atoms, 32 k-points) to 2.0 min (91 atoms, 1 k-point, spin-polarised) on 4 vCPUs (Intel Xeon), summing to 6.0 min.", "Our DFT code, HSE06 single point (18 atoms, 64 k-points): 1.8 min on 16 vCPUs (AMD EPYC).", "Our DFT code, r²SCAN single point with band energies (18 atoms, 64 k-points, bands at 4 k-points): 21 s on 4 vCPUs (AMD EPYC).", "Our DFT code, r²SCAN DFPT Γ-point phonons, permittivity and Born charges with their ground state (18 atoms, 72 k-points, further k-points of its own for the field's response): 2.1 min on 16 vCPUs (Intel Xeon).", "pydefect, finite-size charge corrections, 11 runs: 2 to 3 s each on 4 vCPUs (AMD EPYC), summing to 24 s.", "Its runs, timed or not, include those on the perfect crystal, and any on an element, but not those behind its hull of competing phases."]}}